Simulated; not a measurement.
{"formula": "Zn2VN3", "space_group": "Cmc2_1", "property": "point defect", "of": {"defect": "V on Zn's site"}, "method": {"name": "HSE06 supercell at one k-point, with the atoms held where r²SCAN left them after a search in PBEsol, and corrected for its size", "program": "VASP 6.6.1, with our DFT code for the band gap and the permittivities, and pydefect 0.10.1 for the correction"}, "notes": ["Charges from +3 to −1 were calculated, in a supercell of 72 atoms whose images lie 9.5 Å apart. There, at one mean-value k-point, away from Γ, VASP relaxed 22 defect structures with PBEsol, and then, with r²SCAN, the best at each charge that the defect held. A relaxation stops, often at its first step in the second functional, once it is predicted to gain under 4 meV more in the first or 8 meV in the second, and that gain is counted. One that runs out of steps may have up to 50 meV left. The size correction (after Kumagai and Oba) uses a static permittivity of 14.6 to 17.3 by axis.", "VASP then ran HSE06 on five of the defect's structures and on the perfect cell, with the atoms held. Those are the states that were stable in r²SCAN or might become so, with any other spin that lay lowest in PBEsol but that neither of the two could hold, and the hybrid hasn't tested any other charge. The valence-band top is the perfect cell's highest level, moved by r²SCAN's step from its k-point to the true top, and the gap of 2.3 eV is HSE06's by our DFT code.", "Where V has a partly filled d or f shell, its levels are less sure, since its structures and spins come from semilocal functionals, and a hybrid too can misplace such a shell.", "Only the nearest neighbours are listed, so longer bonds may be left out.", "The remaining notes are on the crystal's structure and ground state.", "The gap in r²SCAN is typically 20 to 30% too narrow, by our tests."], "caution": "Some of these results are doubtful; see the notes after them.", "values": {"host_band_gap_eV": 2.35, "stable_charges": [3, 2, 1, 0], "further_charges_may_be_stable": true, "transition_levels": [{"charges": "+3/+2", "above_valence_band_eV": 0.69, "below_conduction_band_eV": 1.65}, {"charges": "+2/+1", "above_valence_band_eV": 1.37, "below_conduction_band_eV": 0.97}, {"charges": "+1/0", "above_valence_band_eV": null, "below_conduction_band_eV": null}]}, "structure": {"cell": {"a": 9.475, "b": 5.555, "c": 5.225}, "sites": [["Zn", "8b", 0.1665, 0.1642, 0], ["V", "4a", 0, 0.337, 0.4885], ["N", "4a", 0, 0.3548, 0.8453], ["N", "8b", 0.1524, 0.1803, 0.3869]], "relaxed_in": "r²SCAN", "starting_structure": "a calculated one from the Materials Project"}, "ground_state": {"method": "r²SCAN", "program": "our DFT code", "energy_above_hull_meV_per_atom": 0, "magnetic_order": "none"}, "notes_on_the_results": {"notes": ["A carrier that is widely spread in r²SCAN isn't shown to be localised in the hybrid. In so small a cell its exchange with itself and the size correction then make its level too deep, so that isn't settled.", "A charge of −1 isn't counted, since its last carriers may belong to the host, and stay near the defect only in so small a cell. But it may be a real state of the defect.", "As the Fermi level rises through the gap, the defect's charge seems to go from +3 to +2, then +1, then 0, then −1. (+3/+2) lies 0.69 eV above the valence-band top and 1.65 eV below the conduction-band bottom. (+2/+1) lies 1.37 eV above the valence-band top and 0.97 eV below the conduction-band bottom. (+1/0) isn't settled, and came out 2.14 eV above the valence-band top and 0.21 eV below the conduction-band bottom. (0/−1) isn't settled, and came out 2.29 eV above the valence-band top and 0.06 eV below the conduction-band bottom.", "Counting from the valence-band top, the study from r²SCAN's energies, in the same gap, has (+3/+2) at 1.09 eV; (+2/+1) at 1.44 eV; (+1/0) not settled.", "At a charge of +3, it has 4 N at 1.83 to 1.87 Å, where Zn had 4 N at 2.01 to 2.06 Å. At a charge of +2, with one unpaired electron and 76% of the atoms' spin on one V, it has 4 N at 1.87 to 1.93 Å, where Zn had 4 N at 2.01 to 2.06 Å. At a charge of +1, with two unpaired electrons and 72% of the atoms' spin on one V, it has 4 N at 1.90 to 1.95 Å, where Zn had 4 N at 2.01 to 2.06 Å. At a charge of 0, with three unpaired electrons and 71% of the atoms' spin on two V, it has 4 N at 1.91 to 1.96 Å, where Zn had 4 N at 2.01 to 2.06 Å. At a charge of −1, with four unpaired electrons and 72% of the atoms' spin on three V, it has 4 N at 1.93 to 1.96 Å, where Zn had 4 N at 2.01 to 2.06 Å.", "At a charge of 0, HSE06 leaves a force of 1.6 eV/Å, net of any in the perfect cell, on an atom, so that state might gain up to some tenths of an eV by relaxing."], "on_the_method": {"known_error": "This sort of defect wasn't checked systematically, but donors' levels deeper than 0.1 eV were 0.3 eV from measured ones on average, and anion vacancies' 0.5 eV."}}, "run_times": {"this_property": ["Our DFT code, r²SCAN single point (12 atoms, 72 k-points): 14 s on 4 vCPUs (Intel Xeon).", "Our DFT code, HSE06 single point with band energies (12 atoms, 5×5×5 k-mesh, bands at 5 k-points): 86 s on 16 vCPUs (AMD EPYC).", "Our DFT code, r²SCAN single point with band energies (12 atoms, 126 k-points, bands at 4 k-points): 11 s on 4 vCPUs (Intel Xeon 6975P-C).", "Our DFT code, r²SCAN DFPT Γ-point phonons, permittivity and Born charges with their ground state (12 atoms, 5×5×5 k-mesh, further k-points of its own for the field's response): 2.1 min on 4 vCPUs (Intel Xeon 6975P-C).", "pydefect, finite-size charge corrections, 27 runs: 2 to 3 s each on 4 vCPUs, summing to 59 s.", "Its runs, timed or not, include those on the perfect crystal, and the semilocal search for the defect's structures."]}}